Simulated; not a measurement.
{"title": "MeOH replacing Br on (*Ge)₂(*GeBr)GeBr, on Ge(100)-(2×1), with one Br on each dimer atom", "sort": "exchange of an end group", "process": "chemical etching, by neutral molecules or atoms in a vacuum, with no ions, light or solvent", "equation": "(*Ge)₂(*GeBr)GeBr + MeOH(g) → (*Ge)₂(*GeBr)Ge(OCH₃) + HBr(g)", "notation": "A star marks an atom that is bound to the rest of the solid, a dot a dangling bond, and (g) one molecule or atom in the gas.", "surface": "Ge(100)-(2×1), with one Br on each dimer atom. It was made from the H-ended face, with Br in place of each H.", "molecules": ["MeOH, methanol"], "series": [{"series": "A molecule breaks one of a surface atom's bonds (the proton's relay: none; the surface: Ge(100)-(2×1), with one Br on each dimer atom; the site: 1; the bond: to Br; the atom's end groups: Br; the atom's bonds to the solid: 3)", "what_changes": "the etchant", "here": "MeOH"}, {"series": "A molecule breaks one of a surface atom's bonds (the etchant: MeOH; the proton's relay: none; the atom's end groups: Br; the atom's bonds to the solid: 3; the kind of bond: an end group's)", "what_changes": "the surface and its site", "here": "Ge(100)-(2×1), with one Br on each dimer atom; site 1; (*Ge)₂(*GeBr)GeBr; bond to Br"}, {"series": "A molecule breaks one of a surface atom's bonds (the etchant: MeOH; the proton's relay: none; the surface: Ge(100)-(2×1), with one X on each dimer atom; the site: 1; the bond: to X; the atom's end groups: X; the atom's bonds to the solid: 3)", "what_changes": "the halogen X", "here": "Br"}], "method": {"slab": "The slab was cut from the bulk crystal, with 7 atomic layers and an H-capped back. The lowest 2 layers and their H are held. For this record DFT relaxed all but the 32 held atoms of the slab's 80 (Ge₅₆H₁₆Br₈), in a periodic cell of 11.31 by 11.31 Å at 90° (1.28 nm²) that is 27.5 Å high. The cell's sides and the held atoms' places were set beforehand, with our DFT code, another plane-wave PAW code.", "dft": "Plane-wave PAW DFT in VASP 6.6.1, with a cutoff of 500 eV, a 2×2 mesh of k-points shifted from Γ by 0.5 and 0.5 of a step, Gaussian smearing of 0.01 eV and a dipole correction. Each gas is one molecule in a box, at the same cutoff. The PAW datasets are VASP's Br_GW, C_GW_new, Ge_GW, Ge_d, H_GW and O_GW_new, whose projectors are applied in real space on slabs. Of an element's two, the one with the d shell as valence is for its atoms in the bonds that the search named, those that leave, those bound to N, O or F before the step, and a gas's. Structures were converged on r²SCAN+rVV10's own forces, to 0.045 eV/Å unless a doubt says otherwise, by our optimiser, in which a learned potential only chooses the next point. Each energy is then a single point from a fresh start, with its total moment held at a whole number. Where a closed shell on a slab had orbitals that polarise easily, or a narrow gap, a start with opposed moments was tried too, and a triplet if that won, if the gap was narrow or, in r²SCAN+rVV10, if one atom had filled and empty levels close together. A molecule with a small gap was tried at other total moments. Other methods began from r²SCAN+rVV10's moments, and on a slab kept an open shell's total. The lowest state is given, and that search can miss a lower one. The values in HSE06-D3(BJ), rev-vdW-DF2 and RPBE are such single points on r²SCAN+rVV10's structures, and not those methods' own minima or saddles. RPBE has no dispersion term, so can put a state that dispersion binds, as it does a large adsorbed molecule, far too high. Short launches in RPBE start each run, seed its spins, and print the charges of r²SCAN+rVV10's orbitals, which they then hold still. Their energies and forces, of which VASP can warn, aren't used. HSE06's exact exchange is on VASP's coarser grid (PRECFOCK = Fast), which by an estimate puts about 1% of such cases off by 0.02 to 0.05 eV, or over 10% of a small value.", "search": "Paths were searched with the potential PET-MAD (PET-MAD-S 1.6, learned from r²SCAN without spin), with D3(BJ) added. From 1 choice of reacting atoms it relaxed 112 poses with the bonds half made, tried to climb from 19 of them to saddles, and drove the bonds from 10 other starts, and found 29 paths, repeats included. 3 of the lowest paths were then tried in DFT. The record gives one that runs downhill from the gas if there is one, and otherwise the lowest, preferring those without side reactions. Each saddle has a negative curvature in DFT, and was followed down on both sides. A lower path, or another reaction altogether, may exist. Any barrier between the gas and the path's start wasn't searched for in DFT. Beside those counts, a second search from 40 new starts, with another learned potential, offered DFT one further path. The path that is given came from it. The lowest product was also sought by a second search, from new starts.", "clusters": "A value “on a cluster” is the slab's in HSE06-D3(BJ), plus the named method's less HSE06-D3(BJ)'s on CH13BrGe4O, which is cut from each structure around the reacting atoms, with H on its 9 cut bonds. A gas is its own cluster. Those runs are PySCF's, all-electron and scalar-relativistic (X2C), with density fitting and no counterpoise correction. The functionals are in x2c-TZVPPall with added diffuse functions, and the VV10 and rVV10 terms are evaluated on densities that were converged without them. CCSD(T) is on restricted Hartree–Fock orbitals in x2c-TZVPPall, with a frozen core, and without the empty natural orbitals that MP2 and HSE06 hardly fill. MP2 adds those orbitals and the step to x2c-QZVPPall with diffuse functions, without extrapolating. Whatever the cluster leaves out, such as most of a molecule's binding by dispersion, stays the hybrid's. As a test of the cut, the change from r²SCAN+rVV10 to HSE06-D3(BJ) in the barrier differs by 0.02 eV between cluster and slab, or 2% of that value. In six steps of deposition, ωB97M-V's values on a cluster lay a mean 0.07 eV (6%) from its values on the whole slab in our DFT code, mostly binding more, and 0.19 eV (25%) for one adsorption.", "zero_point_terms": "They are harmonic, from the vibrations of 11 atoms at and around the reacting bonds, with all the others held. DFT's are from central differences of 0.03 Å, which soften the turning of an X–H, so that a free H₂'s or HF's reads up to about 200i cm⁻¹. "}, "known_errors": ["Where 17 saddles from the same search were set against experiments, mostly for small molecules on silicon and metals, r²SCAN+rVV10's energy from the gas was off by 0.38 eV on average (70% of their mean size), and too low in 16. Against seven measured activation energies of eliminations from silanes, halodisilanes and germanes in the gas, r²SCAN+rVV10 with zero-point terms was off by 0.18 eV on average (8%), and missed our mark on the changes between like reactions (0.28 eV off, or about 100% of their mean size). On those molecules ωB97M-V (7%) and CCSD(T) (5%) met our marks. The highest step of one atom's removal didn't predict the measured activation energies of eight whole etches of Si and SiO₂, and missed our mark. Three of those, all by halogens or their atoms, had a stage for which no path to a stable product was found, and the other five were off by 0.8 eV on average (about 80%). These checks, and any counts of repeated searches, are from calculations in our DFT code, another code. The quickest 26 of 28 steps that were searched afresh in both codes had the same sort of outcome, though in one a search found only a part of the path. Their r²SCAN+rVV10 barriers and other energies differed by a mean 0.018 eV (under 2%), and by at most 0.05 eV but for two reaction energies (0.13 and 0.28 eV), whose searches probably found different products. The other 2 weren't compared.", "In a random 44 steps with a whole barrier, a harder search from another seed moved that by a mean 0.04 eV (3%), and lowered no highest saddle by over 0.05 eV, but in two it found only a barrier 0.3 or 0.5 eV (5 or 48%) higher. Of eight with a partial or stray path, it lowered one by 1.05 eV (75% of those barriers' mean). Of 11 with no barrier, it gave a saddle in one. ", "Energies are electronic ones, extrapolated to no smearing, with no zero-point, thermal or entropy terms and no spin–orbit coupling. They hold for this slab and coverage, and the slab's size wasn't varied for this case."], "doubts": ["Some of these results are doubtful; see the notes after them."], "reacting_bonds": {"mechanism_searched": "The reacting Ge atom gains OCH₃, and the Br atom from which it parts gains H.", "site_and_mechanism": "directly", "bonds_to_form": ["Ge49–O82", "Br73–H86"], "bonds_to_break": ["O82–H86", "Ge49–Br73"]}, "outcome": "Two saddles were found on the path.", "values": [{"quantity": "barrier", "definition": "The energy of saddle 2 less that of the adsorbed complex. It's the path's largest rise from a minimum to a later saddle. The path itself starts 0.07 eV above the latter, and no barrier between those two was calculated.", "eV": {"r²SCAN+rVV10": 1.0, "CCSD(T) on a cluster": 1.09, "HSE06-D3(BJ)": 1.11, "rev-vdW-DF2": 0.98, "RPBE": 1.54, "ωB97M-V on a cluster": 1.11}, "agreement": "The slab's 3 methods with dispersion span 0.13 eV, or 13% of r²SCAN+rVV10's value.", "zero_point_term_to_add_eV": {"r²SCAN+rVV10": -0.08}}, {"quantity": "saddle's energy from the gas", "definition": "The energy of saddle 2 less that of the reactants apart. It's negative where the saddle lies below the gas's level.", "eV": {"r²SCAN+rVV10": 0.76, "CCSD(T) on a cluster": 0.88, "HSE06-D3(BJ)": 0.89, "rev-vdW-DF2": 0.78, "RPBE": 1.61, "ωB97M-V on a cluster": 0.9}, "agreement": "The slab's 3 methods with dispersion agree on the sign, and span 0.13 eV, or 17% of r²SCAN+rVV10's value. RPBE, without dispersion, has the same sign as r²SCAN+rVV10.", "zero_point_term_to_add_eV": {"r²SCAN+rVV10": -0.07}}, {"quantity": "reverse barrier", "definition": "The energy of saddle 2 less that of the path's end. It's the largest such rise on the way back from the path's end.", "eV": {"r²SCAN+rVV10": 0.38, "CCSD(T) on a cluster": 0.47, "HSE06-D3(BJ)": 0.36, "rev-vdW-DF2": 0.36, "RPBE": 0.72, "ωB97M-V on a cluster": 0.45}, "agreement": "The slab's 3 methods with dispersion span 0.02 eV, or 5% of r²SCAN+rVV10's value.", "zero_point_term_to_add_eV": {"r²SCAN+rVV10": 0.0}}, {"quantity": "largest rise", "definition": "Each method's own largest rise from one state to a later one, between the reactants and the products, among the states that it calculated. In r²SCAN+rVV10 it's from the adsorbed complex to saddle 2.", "eV": {"r²SCAN+rVV10": 1.0, "CCSD(T) on a cluster": 1.09, "HSE06-D3(BJ)": 1.11, "rev-vdW-DF2": 0.98, "RPBE": 1.61, "ωB97M-V on a cluster": 1.11}, "agreement": "The slab's 3 methods with dispersion span 0.13 eV, or 13% of r²SCAN+rVV10's value.", "zero_point_term_to_add_eV": {"r²SCAN+rVV10": -0.08}}, {"quantity": "adsorption energy", "definition": "The energy of the adsorbed complex less that of the reactants apart. It's negative where the gas binds, before it reacts. Only places near the reacting sites were searched.", "eV": {"r²SCAN+rVV10": -0.23, "CCSD(T) on a cluster": -0.21, "HSE06-D3(BJ)": -0.22, "rev-vdW-DF2": -0.2, "RPBE": 0.07, "ωB97M-V on a cluster": -0.21}, "agreement": "The slab's 3 methods with dispersion agree on the sign, and span 0.03 eV, or 13% of r²SCAN+rVV10's value. RPBE, without dispersion, has the opposite sign to r²SCAN+rVV10.", "zero_point_term_to_add_eV": {"r²SCAN+rVV10": 0.01}}, {"quantity": "reaction energy", "definition": "The energy of the products apart less that of the reactants apart. It's negative where the step releases energy. The surface after was relaxed from this path's end, and may not be in its lowest form.", "eV": {"r²SCAN+rVV10": 0.65, "CCSD(T) on a cluster": 0.67, "HSE06-D3(BJ)": 0.8, "rev-vdW-DF2": 0.64, "RPBE": 0.72, "ωB97M-V on a cluster": 0.71}, "agreement": "The slab's 3 methods with dispersion agree on the sign, and span 0.16 eV, or 25% of r²SCAN+rVV10's value. RPBE, without dispersion, has the same sign as r²SCAN+rVV10.", "zero_point_term_to_add_eV": {"r²SCAN+rVV10": -0.11}}, {"quantity": "reaction energy before anything leaves", "definition": "The energy of the path's end less that of the reactants apart.", "eV": {"r²SCAN+rVV10": 0.39, "CCSD(T) on a cluster": 0.41, "HSE06-D3(BJ)": 0.53, "rev-vdW-DF2": 0.41, "RPBE": 0.89, "ωB97M-V on a cluster": 0.45}, "agreement": "The slab's 3 methods with dispersion agree on the sign, and span 0.14 eV, or 36% of r²SCAN+rVV10's value. RPBE, without dispersion, has the same sign as r²SCAN+rVV10.", "zero_point_term_to_add_eV": {"r²SCAN+rVV10": -0.07}}, {"quantity": "desorption energy of what leaves", "definition": "The energy of the products apart less that of the path's end. It includes the surface's relaxation afterwards, and no barrier to it was searched for.", "eV": {"r²SCAN+rVV10": 0.26, "CCSD(T) on a cluster": 0.26, "HSE06-D3(BJ)": 0.27, "rev-vdW-DF2": 0.23, "RPBE": -0.17, "ωB97M-V on a cluster": 0.26}, "agreement": "The slab's 3 methods with dispersion agree on the sign, and span 0.04 eV, or 15% of r²SCAN+rVV10's value. RPBE, without dispersion, has the opposite sign to r²SCAN+rVV10.", "zero_point_term_to_add_eV": {"r²SCAN+rVV10": -0.04}}], "rate_constants": {"about": "log₁₀ of rates in s⁻¹ over one saddle at one site, by harmonic transition-state theory. Each takes its method's energies, and r²SCAN+rVV10's quantum vibrations of the atoms that the zero-point terms cover, with those under 50 cm⁻¹ raised to that. The spread is that of the methods with dispersion. It isn't the whole error, since tunnelling, other paths, anharmonic motion and the other atoms' entropy are left out. None is given where a barrier is too low for the theory, or from a molecule that the method binds by under 3kT. They haven't been checked against measurements, and aren't rates of growth or etching.", "tables": [{"of": "From the gas over saddle 2. It's for a free site and an ideal gas at 1 Torr, and holds while adsorbed molecules mostly desorb again. None is given where they would mostly fill the site.", "rates": [{"celsius": 25, "log10_per_second": {"r²SCAN+rVV10": -11.1, "CCSD(T) on a cluster": -13.0, "HSE06-D3(BJ)": -13.2, "rev-vdW-DF2": -11.3, "RPBE": -25.4, "ωB97M-V on a cluster": -13.5}, "spread_in_decades": 2.4}, {"celsius": 250, "log10_per_second": {"r²SCAN+rVV10": -6.0, "CCSD(T) on a cluster": -7.1, "HSE06-D3(BJ)": -7.2, "rev-vdW-DF2": -6.1, "RPBE": -14.2, "ωB97M-V on a cluster": -7.4}, "spread_in_decades": 1.4}, {"celsius": 600, "log10_per_second": {"r²SCAN+rVV10": -3.1, "CCSD(T) on a cluster": -3.8, "HSE06-D3(BJ)": -3.8, "rev-vdW-DF2": -3.2, "RPBE": -8.0, "ωB97M-V on a cluster": -3.9}, "spread_in_decades": 0.8}]}, {"of": "From the adsorbed complex over saddle 2. The molecule can desorb instead, so this doesn't rank gases by how readily they react.", "rates": [{"celsius": 25, "log10_per_second": {"r²SCAN+rVV10": -5.0, "CCSD(T) on a cluster": -6.6, "HSE06-D3(BJ)": -6.9, "rev-vdW-DF2": -4.8, "RPBE": null, "ωB97M-V on a cluster": -7.0}, "spread_in_decades": 2.2}, {"celsius": 250, "log10_per_second": {"r²SCAN+rVV10": 1.3, "CCSD(T) on a cluster": 0.4, "HSE06-D3(BJ)": 0.2, "rev-vdW-DF2": 1.5, "RPBE": null, "ωB97M-V on a cluster": 0.2}, "spread_in_decades": 1.3}]}, {"of": "Backwards from the path's end over saddle 2. The molecule can desorb instead, so this doesn't rank gases by how readily they react.", "rates": [{"celsius": 25, "log10_per_second": {"r²SCAN+rVV10": 5.2, "CCSD(T) on a cluster": 3.7, "HSE06-D3(BJ)": 5.5, "rev-vdW-DF2": 5.5, "RPBE": null, "ωB97M-V on a cluster": 4.0}, "spread_in_decades": 1.8}, {"celsius": 250, "log10_per_second": {"r²SCAN+rVV10": 7.8, "CCSD(T) on a cluster": 6.9, "HSE06-D3(BJ)": 8.0, "rev-vdW-DF2": 7.9, "RPBE": null, "ωB97M-V on a cluster": 7.1}, "spread_in_decades": 1.1}, {"celsius": 600, "log10_per_second": {"r²SCAN+rVV10": null, "CCSD(T) on a cluster": null, "HSE06-D3(BJ)": 9.3, "rev-vdW-DF2": null, "RPBE": null, "ωB97M-V on a cluster": null}}]}]}, "notes": ["A separate search over sites and conformers found no product of this equation alone that lies more than 0.05 eV below this path's.", "The first search's path had its top at +0.76 eV from the reactants apart in r²SCAN+rVV10, and a saddle at which none of the step's bonds was clearly changing. So the search was repeated from another seed. That gave a path whose saddles and end reach +0.76 eV, and whose reaction energy, with any further reactions, is +0.65 eV. It was less sound or not clearly better, so this record gives the first. The first's reaction energy is +0.65 eV."], "states": {"about": "All of these are r²SCAN+rVV10's, unless a key names another method. An atom's number is its place in the cell, and a bonded neighbour is any atom within about 1.3 times the sum of the covalent radii, which at a saddle can be a mere contact. Energies count from the surface before the step, with any arriving gas far away. An imaginary wavenumber is from DFT's curvature along a direction that the optimiser's model gave, so its size is roughly a lower limit. Stiff vibrations are the harmonic ones above 1300 cm⁻¹, of the atoms around the reacting bonds alone. A slab's gap and edges are those of the whole thin slab at its k-points, surface states and underside included, so they aren't the material's own. Those points omit Γ, so they can overstate even the slab's gap, and serve only to compare states. Where a molecule has no bound empty level, its LUMO is a state of its box. The dipole is the whole cell's, and is positive where its positive end is on top. Bader's charges are left out where their basins were doubtful, and on a slab with covalent bonds between like atoms, where their signs can mislead. Hirshfeld's are on another scale, and are usually several times smaller. ", "in_order": [{"state": "the surface before the step", "is": "a minimum", "lengths_Å": {"Ge49–Br73": 2.3}, "bonded_neighbours_Å": {"Ge49": "Br73 2.30, Ge41 2.45, Ge42 2.45, Ge52 2.52", "Br73": "Ge49 2.30"}, "hirshfeld_charges_e": {"Ge49": 0.09, "Br73": -0.09}, "gap_eV": {"r²SCAN+rVV10": 1.26, "HSE06-D3(BJ)": 1.63}, "band_edges_from_the_vacuum_eV": {"r²SCAN+rVV10": {"highest_filled": -6.04, "lowest_empty": -4.78}, "HSE06-D3(BJ)": {"highest_filled": -6.29, "lowest_empty": -4.66}}, "dipole_e_Å": -0.91}, {"state": "the arriving gas", "is": "a molecule of CH₄O", "lengths_Å": {"O82–H86": 0.96}, "stiff_vibrations_per_cm": [1369, 1464, 1487, 1501, 2985, 3039, 3116, 3801], "bonded_neighbours_Å": {"O82": "H86 0.96, C81 1.42", "H86": "O82 0.96"}, "hirshfeld_charges_e": {"O82": -0.24, "H86": 0.16}, "homo_lumo_gap_eV": {"r²SCAN+rVV10": 6.37, "HSE06-D3(BJ)": 7.04}}, {"state": "the adsorbed complex", "is": "a minimum off the path, the lowest that was found with the gas whole, which may lie at another site", "energy_eV": -0.23, "lengths_Å": {"O82–H86": 0.96, "H86–Br77": 2.87, "H86–Br74": 2.88}, "stiff_vibrations_per_cm": [1364, 1458, 1481, 1496, 2965, 3018, 3102, 3745], "bonded_neighbours_Å": {"Br74": "Ge50 2.31", "Br77": "Ge53 2.31", "O82": "H86 0.96, C81 1.42", "H86": "O82 0.96"}, "hirshfeld_charges_e": {"Br74": -0.06, "Br77": -0.06, "O82": -0.24, "H86": 0.09}, "gap_eV": {"r²SCAN+rVV10": 1.26, "HSE06-D3(BJ)": 1.64}, "dipole_e_Å": -0.98}, {"state": "the path's start", "is": "a minimum", "energy_eV": -0.17, "lengths_Å": {"Ge49–O82": 3.01, "Br73–H86": 3.53, "O82–H86": 0.97, "Ge49–Br73": 2.31}}, {"state": "saddle 1", "is": "a saddle", "energy_eV": 0.43, "lengths_Å": {"Ge49–O82": 2.0, "Br73–H86": 2.12, "O82–H86": 1.0, "Ge49–Br73": 3.1}, "angles_deg": {"H86–O82–Ge49": 98, "Br73–Ge49–O82": 66, "O82–H86–Br73": 135, "Ge49–Br73–H86": 49}, "stiff_vibrations_per_cm": [1397, 1451, 1462, 1478, 3041, 3061, 3161, 3164], "bonded_neighbours_Å": {"Ge49": "O82 2.00, Ge41 2.44, Ge42 2.45, Ge52 2.50", "Br73": "none", "O82": "H86 1.00, C81 1.47, Ge49 2.00", "H86": "O82 1.00"}, "hirshfeld_charges_e": {"Ge49": 0.16, "Br73": -0.2, "O82": -0.11, "H86": 0.11}, "gap_eV": {"r²SCAN+rVV10": 1.27, "HSE06-D3(BJ)": 1.63}, "dipole_e_Å": -0.61}, {"state": "intermediate 1", "is": "a minimum", "energy_eV": 0.29, "lengths_Å": {"Ge49–O82": 1.95, "Br73–H86": 1.93, "O82–H86": 1.04, "Ge49–Br73": 3.62}}, {"state": "saddle 2", "is": "a saddle", "energy_eV": 0.76, "lengths_Å": {"Ge49–O82": 1.82, "Br73–H86": 1.52, "O82–H86": 1.43, "Ge49–Br73": 4.18}, "angles_deg": {"H86–O82–Ge49": 119, "Br73–Ge49–O82": 37, "O82–H86–Br73": 174, "Ge49–Br73–H86": 21}, "stiff_vibrations_per_cm": [1402, 1466, 1477, 1515, 3025, 3119, 3128], "bonded_neighbours_Å": {"Ge49": "O82 1.82, Ge42 2.45, Ge41 2.46, Ge52 2.53", "Br73": "H86 1.52", "O82": "C81 1.44, Ge49 1.82", "H86": "Br73 1.52"}, "hirshfeld_charges_e": {"Ge49": 0.19, "Br73": -0.19, "O82": -0.17, "H86": 0.04}, "gap_eV": {"r²SCAN+rVV10": 1.26, "HSE06-D3(BJ)": 1.63}, "dipole_e_Å": -0.9}, {"state": "the path's end", "is": "a minimum", "energy_eV": 0.39, "lengths_Å": {"Ge49–O82": 1.79, "Br73–H86": 1.43, "O82–H86": 2.17, "Ge49–Br73": 5.22}, "stiff_vibrations_per_cm": [1458, 1464, 1480, 2493, 2992, 3076, 3107], "bonded_neighbours_Å": {"Ge49": "O82 1.79, Ge41 2.44, Ge42 2.47, Ge52 2.53", "Br73": "H86 1.43", "O82": "C81 1.44, Ge49 1.79", "H86": "Br73 1.43"}, "hirshfeld_charges_e": {"Ge49": 0.18, "Br73": -0.08, "O82": -0.22, "H86": 0.06}, "gap_eV": {"r²SCAN+rVV10": 1.28, "HSE06-D3(BJ)": 1.65}, "dipole_e_Å": -0.93}, {"state": "the surface after the step", "is": "a minimum", "lengths_Å": {"Ge49–O82": 1.77}, "stiff_vibrations_per_cm": [1461, 1466, 1484, 2995, 3074, 3093], "bonded_neighbours_Å": {"Ge49": "O82 1.77, Ge41 2.43, Ge42 2.47, Ge52 2.53", "O82": "C81 1.43, Ge49 1.77"}, "hirshfeld_charges_e": {"Ge49": 0.18, "O82": -0.23}, "gap_eV": {"r²SCAN+rVV10": 1.28, "HSE06-D3(BJ)": 1.65}, "band_edges_from_the_vacuum_eV": {"r²SCAN+rVV10": {"highest_filled": -5.87, "lowest_empty": -4.59}, "HSE06-D3(BJ)": {"highest_filled": -6.13, "lowest_empty": -4.48}}, "dipole_e_Å": -0.78}, {"state": "the leaving gas", "is": "a molecule of HBr", "lengths_Å": {"Br73–H86": 1.42}, "stiff_vibrations_per_cm": [2649], "bonded_neighbours_Å": {"Br73": "H86 1.42", "H86": "Br73 1.42"}, "hirshfeld_charges_e": {"Br73": -0.09, "H86": 0.09}, "homo_lumo_gap_eV": {"r²SCAN+rVV10": 6.78, "HSE06-D3(BJ)": 7.31}}]}, "structures": {"about": "Positions in Å of the reacting groups and the atoms that hold them, with the vacuum along +z. The minima and saddles are r²SCAN+rVV10's. The slab is periodic in its plane, so two bonded atoms may be printed a cell apart.", "the path's start": "Ge41 4.34 4.18 14.01; Ge42 7.13 6.99 14.07; Ge49 6.16 5.12 15.36; Ge52 7.97 3.32 15.33; Br73 5.05 5.89 17.23; C81 7.97 5.09 18.90; O82 8.23 5.42 17.54; H83 8.90 4.89 19.44; H84 7.42 5.90 19.40; H85 7.35 4.19 18.92; H86 8.54 6.33 17.55", "saddle 1": "Ge41 4.30 4.19 14.08; Ge42 7.15 7.00 14.03; Ge49 6.29 5.03 15.21; Ge52 8.08 3.28 15.23; Br73 3.73 6.47 16.20; C81 5.79 4.45 18.13; O82 6.29 5.44 17.16; H83 6.40 4.57 19.03; H84 4.73 4.66 18.31; H85 5.92 3.46 17.71; H86 5.60 6.17 17.15", "saddle 2": "Ge41 4.30 4.18 14.16; Ge42 7.14 7.00 13.99; Ge49 6.26 5.13 15.30; Ge52 8.02 3.30 15.25; Br73 3.20 5.60 18.12; C81 6.71 5.38 18.12; O82 5.92 5.75 16.98; H83 7.78 5.46 17.89; H84 6.46 6.08 18.92; H85 6.47 4.36 18.44; H86 4.58 5.73 17.47", "the path's end": "Ge41 4.29 4.16 14.02; Ge42 7.11 7.01 14.10; Ge49 6.12 5.10 15.33; Ge52 7.95 3.35 15.29; Br73 3.50 5.64 19.81; C81 6.53 5.91 17.93; O82 5.59 5.34 17.02; H83 7.57 5.81 17.58; H84 6.31 6.98 18.07; H85 6.44 5.39 18.89; H86 3.99 5.37 18.48"}, "notes_on_the_results": {"doubts": ["At saddle 2 none of the step's own bonds is clearly forming or breaking: each is either well beyond a bond's length or little changed by the unstable mode, in which Br73 moves most. So it's either a very loose saddle or that of another motion on the way, such as a group's turning. Values that rest on it are this path's, and a better path may lie lower."]}, "run_times": ["search for the step's paths with the learned potential PET-MAD and D3(BJ), 2 runs (86 atoms): 1,406 to 6,811 s each on 16 vCPUs (AMD EPYC, Intel Xeon).", "starts for a second search with the learned potential PET-MAD and D3(BJ), 2 runs (86 atoms): 215 to 269 s each on 8 vCPUs (AMD EPYC, Intel Xeon).", "searches for saddles and their ends with a learned potential, and not DFT, 2 runs (86 atoms): 72 to 92 s each on one shared H100.", "single points on a second search's paths with the learned potential PET-MAD and D3(BJ), 2 runs (86 atoms): 47 to 50 s each on 4 vCPUs (AMD EPYC, Intel Xeon).", "search for the lowest product with the learned potential PET-MAD and D3(BJ) (86 atoms): 275 s on 16 vCPUs (Intel Xeon).", "first guesses at the step's saddles with the learned potential PET-MAD and D3(BJ) (86 atoms): 166 s on 16 vCPUs (Intel Xeon).", "relaxations with a learned potential, and not DFT (84 atoms): 19 s on one shared H100.", "checks of the proposed structures with the learned potential PET-MAD and D3(BJ) (86 atoms): 37 s on 8 vCPUs (AMD EPYC).", "single points of a molecule or a capped cluster in HSE06-D3(BJ), ωB97M-V, r²SCAN+rVV10, in a triple-zeta basis, in PySCF, 4 runs (2 to 18 atoms): 11 to 151 s each on 8 vCPUs (AMD EPYC, Intel Xeon).", "CCSD(T) of a molecule or a capped cluster in a triple-zeta basis, with MP2 in a quadruple-zeta one, in PySCF, 2 runs (14 to 18 atoms): 1,126 to 1,609 s each on 16 vCPUs (AMD EPYC).", "CCSD(T) of a molecule or a capped cluster in a triple-zeta basis, with MP2 in a quadruple-zeta one, in PySCF, 2 runs (2 to 6 atoms): 10 to 15 s each on 8 vCPUs (AMD EPYC).", "single points of a molecule or a capped cluster in HSE06-D3(BJ), ωB97M-V, r²SCAN+rVV10, in a triple-zeta basis, in PySCF, 4 runs (20 atoms): 149 to 193 s each on 16 vCPUs (AMD EPYC, Intel Xeon).", "CCSD(T) of a molecule or a capped cluster in a triple-zeta basis, with MP2 in a quadruple-zeta one, in PySCF, in which at least one calculation stopped for want of memory, 4 runs (20 atoms): 73 to 83 s each on 16 vCPUs (AMD EPYC, Intel Xeon).", "CCSD(T) of a molecule or a capped cluster in a triple-zeta basis, with MP2 in a quadruple-zeta one, in PySCF, 4 runs (20 atoms): 1,749 to 2,815 s each on 32 vCPUs (AMD EPYC, Intel Xeon)."]}